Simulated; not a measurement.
{"film": "RhSi", "face": "MnP-type RhSi(011)", "precursor": "Rh(C2H4)2Cp", "co_reactants": ["SiH4"], "abbreviations": {"CpH": "cyclopentadiene, C5H6", "Cp": "cyclopentadienyl, C5H5"}, "about": "A calculated cycle of thermal atomic layer deposition (ALD), in growth on one face of the film itself, so it says nothing of nucleation on another material. Its values are calculated, and use a measurement only where they say so. The precursor and the process may never have been tried, and volatility wasn't calculated. * marks an adsorbed species, (g) a gas and (s) a solid. Formulas show which atoms are joined, and no multiple bonds.", "caveat": "In rev-vdW-DF2's tests of this slab with Cl, CO and an adatom, a finer k-mesh than the energies' moved an energy of adsorption by up to 0.02 eV (1.2%), and more held layers by 0.05 eV (3.8%), where the percentages are of those energies' mean size. The film is taken to be this form of the crystal, though it may grow in another, or be amorphous.", "series": ["Thermal ALD on MnP-type RhSi(011) with SiH4, in which the metal's precursor changes", "Thermal ALD on MnP-type RhSi(011) from Rh(C2H4)2Cp, in which the co-reactant changes", "Thermal ALD from Rh(C2H4)2Cp and SiH4, in which the film or its face changes"], "conditions": "Rh(C2H4)2Cp at 10 Pa for 2 s, then SiH4 at 100 Pa for 10 s, each followed by 5 s in vacuum.", "method": {"slab": "The slab was cut from the crystal at rev-vdW-DF2's lattice (a = 5.570, b = 3.107, c = 6.393 Å), and is 7.0 Å thick, with its lowest 50% of atoms held and Si outermost. In rev-vdW-DF2 it had the lowest surface energy of 38 endings of 9 low-index faces that aren't polar, each in its smallest cell, at chemical potentials midway between those of the film's equilibria with its two neighbouring solids.", "dft": "Plane-wave PAW DFT in our DFT code. Each adsorbed fragment and each step was calculated alone on a slab about 11 to 14 Å wide. Learned potentials proposed poses and paths, and rev-vdW-DF2 gave the structures and the adsorbates' harmonic vibrations. r²SCAN+rVV10, optB88-vdW and RPBE are single points on those. optB88-vdW is close kin to rev-vdW-DF2, so their agreement shows little. RPBE has no dispersion, and can leave a molecule unbound on those structures, which acts as a false barrier to its landing, so its kinetics means little for bulky precursors.", "network": "The steps were listed by rule: the loss of each ligand, the scissions of small fragments, chosen transfers of H and of ligands, and the ways to volatile products. A step outside that list may be faster. A metal complex or silane that any of our cycles doses is taken only in the pose in which it lands, even where a step makes it on the face. Some have a form that is lower by 0.2 to about 2 eV, so such a step can be far too slow. A larger ligand breaks down only by the one or two routes that a rough search with the learned potential PET-MAD found easiest, and takes H in one order. That choice matters: for one Ru precursor, adding other cycles' carbon fragments cut the growth 7 to 600 times, and the precursor's own deposition thousands of times.", "rates": "Harmonic transition-state theory, on the adsorbates' own modes less a saddle's lowest, with those under 50 cm⁻¹ raised to that, and ideal gases with their full entropy. There's no tunnelling, and equivalent paths count once. Diffusion and a molecule's landing in its adsorbed state are assumed to have no barrier. An atom joins or leaves a solid, with no barrier, as a bare adatom. On a flat face a lone one usually lies well above the solid, so the last ligand may leave more easily at a real step or island. A metal atom can also do so with one of the face's O, as at a kink, and in a further run with one halogen. Either can give etching, which may or may not be real. Where DFT's layers of a compound film's own elements, or of Al or Zn, gather into islands, atoms also pass straight between those and the solids, which can speed etching as well as growth, though a step's values are a lone adatom's. Other atoms first have to leave theirs.", "simulation": "Our own mean-field rate equations, with 15 sites a nm² and nothing fitted to measurements, ran from the clean face for up to 100 cycles. Residues can go on building up for thousands, so even a growth that isn't marked as still changing may later fall, or stop. By-products never return, one with a metal, Si or B but no C or H leaves no faster than its vapour pressure in that functional allows (where it isn't also a reactant, and the calculated solids and 100 Pa of O2 can make it up; RPBE's is often many powers of ten above the others', and can give false etching), and the face keeps its structure. In a cycle, residues stay on top and block the face, and a solid that their chemical potentials favour is only noted. The precursor was also run by itself, on the steps that all its cycles on this face share, and once more with its metal's carbides, nitrides, oxides and phosphides free to grow and one atomic layer of the film within reach. Any carbon of its own can also become graphite, with no barrier, in a third such run, and in no other. In those three its own O, and its N except on a nitride, are crowded as its other fragments are. No other solid has a surface of its own, so the model can miss the growth of an oxide that ends a real window. The cycles ended sooner only where they repeated exactly, or were very slow to integrate. Any others are marked as still changing if their deposit varied by over 5% plus 0.005 atoms a nm² in the last 30, unless they swing. A swing's mean can depend on the time steps. The metal and each calculated compound of the film's two elements can grow, with no barrier to nucleation or to mixing, though a bare metal atom reaches a compound only through its pure solid, and one atomic layer of the earlier film can react in each cycle, or in the whole of a reactant's run by itself. Many windows rest on that depth. Si or B that nothing takes up stays adsorbed, so its dose limits itself by assumption. Bare foreign adatoms that are under 1e-20 a site name no solid, unless the face also holds islands of them, or bare carbon chains.", "crowding": "A fragment's binding weakens as in DFT's layers of it, or of one with the same two or more atoms other than H, and steeply beyond the densest, which a small cell can make too sharp for a large ligand. Any other, and NH3, is raised by the layer's spreading pressure times its van der Waals footprint, and if it's volatile by at most its binding. Any attraction in DFT's layers is left out, unless single atoms gather into islands. A gas with a calculated vapour pressure counts as volatile above 1e-4 Pa, a sharp switch that can itself start or stop the growth. Only this cycle's own layers lend their curves, so another cycle on this face may crowd the same fragment differently. A molecule that may lie on top of the layer takes almost no room, so one that evaporates slowly can pile up past a layer. A metal complex's saddle is raised as its reactants are, and any other by the mean of its two sides. There are no hydrogen bonds between unlike species, so NH3 and H2O are hindered too much. In 5678 of our rev-vdW-DF2 calculations of a fragment or a saddle in a layer of another, made after this rule was chosen, the mean rise was 0.52 eV, and 0.80 eV by this rule, whose mean error was 0.50 eV (77% of the rises' mean size). 40% of those layers were of O, CO, Cl or F, and 75% on pure metals. A full layer can jam, since a step's products need their whole size in it, which can give a false lack of growth. Growth can be very sensitive to those sizes: making one residue 7% smaller cut one cycle's a hundredfold, and giving fragments that differ only in H their own sizes, in place of one, moved some onsets by over 200 K, in several functionals alike. The model also assumes that H crowds only H, that bare metal atoms crowd only each other, that a co-reactant's own O, N, halogen, Si, B, Al or Zn species crowd only each other (but for O beside a halide or oxide precursor), and that all the rest crowd each other. In DFT's layers those groups do crowd each other. The assumption stands in for a real layer's defects and for reactions on top of it, so the groups' amounts can add up to more than a real face holds. One further run has a single group. Where a layer was calculated in two cells, and its lone fragment binds more strongly in the wider one than in the narrower, that gain is left out, as is any smaller repulsion."}, "checks_against_measurements": ["This model missed our pass mark against published processes (70% of each outcome right, and temperatures within 50 K, better than guessing their median and 75% in order). So did an earlier version, whose cases guided its changes. It ran at its own doses, on flat faces, and is fitted to no case, but wasn't built blind to any. Growth counted, self-limited or not, at any temperature that the paper tried, unless one foreign solid stayed favoured. The figures are rev-vdW-DF2's. Its new cases are too few for a pass. Of 6 processes that grew the metal, it grew it in 3, but all of those are just old cases with one more dose. In 6 that grew an oxide or a nitride, it grew no metal, but nothing else either. For 7 precursors, its temperatures of decomposition were a mean 219 K from the published ones (42% of the absolute temperature; +162 K with its sign), or 120 K (23%; +40 K) if their carbon can become graphite, against 85 K for guessing their median. Many of the published ones are only upper bounds, and one is disputed. On the old cases, which are no test of the changes, it grew the metal in 19 of the 24 that did (RPBE in 4, and rev-vdW-DF2 in 2 if every adsorbate crowds every other), and wrongly in 3 of the 11 that didn't. It was off by 78 K (16%; +58 K) in 18 lowest reported temperatures of growth, against 47 K for guessing, and by 267 K (50%; +255 K) in 8 of decomposition, or 126 K (24%; +37 K) with graphite, against 86 K. Temperatures outside 50 to 650 °C count as those ends, and without graphite 9 of the 15 precursors didn't decompose below 650 °C. Most of the processes that grew the metal burn the ligands of Ru, Rh or Ir, and none confirms the model's growth from a chloride, or of a silicide or an aluminide.", "Against the tabulated enthalpies of 26 whole reactions of 12 precursors (halides, carbonyls and RuO₄), for each molecule of precursor, the mean absolute error was 1.57 eV (47% of the mean size) in rev-vdW-DF2, 1.59 (47%) in r²SCAN+rVV10, 1.94 (57%) in optB88-vdW and 1.76 (52%) in RPBE. Every one was too far uphill in every method, so the methods' spread doesn't show this error. VASP repeated three of them in all but RPBE, and was a further 0.05 to 0.36 eV uphill (2% to 13% of the error). In rev-vdW-DF2, 93 differences between them of over 0.3 eV (5.1 on average) were 15% off, and 95% had the right sign. So rev-vdW-DF2 missed our pass mark (0.5 eV and 15%). For 3 that burn two precursors' ligands, the mean absolute error was 5.53 eV (8.9% of the mean size) in rev-vdW-DF2, 4.46 (7.1%) in r²SCAN+rVV10, 5.67 (9.1%) in optB88-vdW and 4.88 (7.8%) in RPBE. So rev-vdW-DF2 missed our pass mark (the same).", "Against 15 barriers of small molecules on Ru, Rh, Ir and NiAl, derived from measurements (three are those of functionals that match molecular beams, one of them RPBE), the mean absolute error was 0.41 eV (46% of the mean size) in rev-vdW-DF2, 0.50 (55%) in r²SCAN+rVV10, 0.35 (39%) in optB88-vdW and 0.16 (18%) in RPBE. On average rev-vdW-DF2 put the 7 from the gas 0.56 eV (77%) too low, the 5 splittings on the surface 0.29 eV (31%) too low and the 3 recombinations 0.28 eV (22%) too high. In rev-vdW-DF2, 29 differences between them of over 0.2 eV (0.87 on average) were 58% off, and 86% had the right sign. So rev-vdW-DF2 missed our pass mark (0.2 eV and 25%, with differences under 50% off and 85% right in sign). RPBE met it. Trends between faces are barely tested. No measured case had a halogen, a precursor or a large ligand, or was on Mo or a silicide.", "Against 9 binding energies of H, O and small molecules on Ru, Rh and Ir, derived from measurements, the mean absolute error was 0.33 eV (29% of the mean size) in rev-vdW-DF2, 0.49 (43%) in r²SCAN+rVV10, 0.33 (29%) in optB88-vdW and 0.29 (25%) in RPBE. In rev-vdW-DF2, all of them were too strong. RPBE's error is mostly that of NH₃ and two alkanes, which it binds too weakly or not at all. In rev-vdW-DF2, 7 differences between them of over 0.2 eV (0.61 on average) were 25% off, and 100% had the right sign. So rev-vdW-DF2 missed our pass mark (0.2 eV and 25%, with differences under 50% off and 85% right in sign). Trends between faces are barely tested. No measured case had a halogen, a precursor or a large ligand, or was on Mo or a compound."], "this_network": {"fragments": 49, "steps": {"with a saddle": 65, "with an estimated top": 2}, "layers": 13}, "how_steps_are_given": "Each functional's list is the reaction energy and the barrier (electronic, in eV), and log10 of the rate constant per second at 200, 300 and 400 °C. All are for the bare face, and count from reactants that lie apart, so crowding changes them. A rate is the constant times each reactant's coverage, and a landing's is for one site at its dose's pressure. The bonds and the prefactor are rev-vdW-DF2's, and the prefactor goes with the electronic barrier at 300 °C. The lists of fastest steps rank only scissions, chosen transfers and desorption, and not additions or most other reverse steps, which may be faster.", "cycle": {"simulation": "rev-vdW-DF2's at 350 °C", "outcome": "self-limited growth, with solid C favoured", "its last cycle's balance for each Rh atom, to two figures, without traces but with side reactions, which an endless supply of gas can make huge": "Rh(C2H4)2Cp(g) + 1.3 SiH4(g) → 0.33 Rh3Si4(s) + CpH(g) + 2 C2H4(g) + 2.2 H2(g)", "route": "One closed route along that cycle's net flows, for one unit of Rh3Si4. Others run beside it, so its net reaction needn't be the balance.", "net": {"reaction": "3 Rh(C2H4)2Cp(g) + 4 SiH4(g) → Rh3Si4(s) + 3 CpH(g) + 6 C2H4(g) + 13/2 H2(g)", "electronic energy, and free energy at 200, 300 and 400 °C with each gas at 1 bar, in eV": {"rev-vdW-DF2": [-4.71, -10.43, -11.55, -12.67], "r²SCAN+rVV10": [-4.45, -10.17, -11.3, -12.41], "optB88-vdW": [-4.29, -10.01, -11.13, -12.25], "RPBE": [-4.84, -10.56, -11.68, -12.8]}, "agreement": "The functionals agree on the sign at 300 °C, where they differ by up to 0.55 eV, or 5% of its mean size.", "by_other_methods": {"about": "Enthalpy at 298 K, partly from measurement. The gases and the solid's free atoms are in each method, in Gaussians, with rev-vdW-DF2's vibrations. The atoms condense by their elements' measured enthalpies of sublimation (CRC Handbook, 2000), and a compound forms from its elements in rev-vdW-DF2. It has no spin–orbit coupling, whose lowering of a heavy atom would put deposition further downhill. No rate or simulation uses it. Against the tabulated enthalpies of 12 reductions of gaseous halides and oxides by H₂, the mean absolute error was 0.46 eV (20% of the mean size) in ωB97M-V, 0.55 (23%) in ωB97M(2) and 0.35 (15%) in CCSD(T). So ωB97M-V missed our pass mark (0.5 eV and 15%). On the 26 reactions by which the slabs' methods were checked, the mean absolute error was 0.72 eV (21% of the mean size) in ωB97M-V, 0.85 (25%) in ωB97M(2) and 0.32 (9.4%) in CCSD(T). On the 3 that burn ligands, the mean absolute error was 1.68 eV (2.7% of the mean size) in ωB97M-V, 1.68 (2.7%) in ωB97M(2) and 0.32 (2.1%) in CCSD(T) (on the 1 that gave a value). No scored case had Rh or Ir.", "enthalpy_at_25_°C_eV": {"CCSD(T)": -5.43, "ωB97M-V": -6.28, "ωB97M(2)": -4.23}}}, "doses": [{"dose": "Rh(C2H4)2Cp", "sum": "3 Rh(C2H4)2Cp(g) + 3 Si* → 3 RhSi(s) + 3/2 CpH(g) + 3/2 cyclo[CCHCHCHCH]* + 6 C2H4(g)", "steps": [{"step": "Rh(C2H4)2Cp(g) → Rh(C2H4)2(Cp)*", "times": "3", "rev-vdW-DF2": [-0.96, 0.0, 3.7, 3.7, 3.7], "r²SCAN+rVV10": [-1.12, 0.0, 3.7, 3.7, 3.7], "optB88-vdW": [-1.07, 0.0, 3.7, 3.7, 3.7], "RPBE": [0.36, 0.36, -6.0, -5.1, -4.4]}, {"step": "Rh(C2H4)2(Cp)* → Rh(C2H4)(Cp)* + C2H4*", "times": "3", "rev-vdW-DF2": [-1.66, 0.57, 8.7, 9.7, 10.4], "r²SCAN+rVV10": [-1.84, 0.61, 8.3, 9.4, 10.2], "optB88-vdW": [-1.64, 0.45, 10.0, 10.8, 11.3], "RPBE": [-1.43, 0.55, 8.9, 9.9, 10.6], "bonds_at_the_saddle": "Rh–C 2.96 Å", "log10_prefactor": 14.7}, {"step": "Rh(C2H4)(Cp)* → Rh(Cp)* + C2H4*", "times": "3", "rev-vdW-DF2": [-0.68, 0.54, 8.4, 9.4, 10.1], "r²SCAN+rVV10": [-0.73, 0.58, 8.0, 9.1, 9.9], "optB88-vdW": [-0.72, 0.47, 9.3, 10.1, 10.7], "RPBE": [-1.12, 0.38, 10.2, 10.9, 11.4], "bonds_at_the_saddle": "Rh–C 2.85 Å", "log10_prefactor": 14.2}, {"step": "Rh(Cp)* → Rh(cyclo[CCHCHCHCH])* + H*", "times": "3", "rev-vdW-DF2": [0.37, 1.66, -4.0, -1.1, 0.9], "r²SCAN+rVV10": [0.38, 1.82, -5.6, -2.5, -0.3], "optB88-vdW": [0.35, 1.7, -4.4, -1.5, 0.6], "RPBE": [0.83, 2.05, -8.1, -4.5, -2.0], "bonds_at_the_saddle": "C–H 1.75 Å", "log10_prefactor": 13.5}, {"step": "Rh(cyclo[CCHCHCHCH])* → Rh* + cyclo[CCHCHCHCH]*", "times": "3", "rev-vdW-DF2": [1.17, 1.65, -3.7, -0.7, 1.4], "r²SCAN+rVV10": [1.27, 1.78, -5.1, -1.9, 0.4], "optB88-vdW": [1.08, 1.58, -3.0, -0.2, 1.9], "RPBE": [1.17, 1.59, -3.1, -0.2, 1.8], "bonds_at_the_saddle": "Rh–C 2.51 Å", "log10_prefactor": 13.8}, {"step": "cyclo[CCHCHCHCH]* + H* → (Cp)*", "times": "3/2", "rev-vdW-DF2": [-0.29, 0.89, 4.0, 5.6, 6.7], "r²SCAN+rVV10": [-0.2, 1.11, 1.7, 3.7, 5.1], "optB88-vdW": [-0.28, 0.99, 3.0, 4.8, 6.0], "RPBE": [-0.39, 1.0, 2.9, 4.7, 5.9], "bonds_at_the_saddle": "C–H 1.78 Å", "log10_prefactor": 13.5}, {"step": "(Cp)* + H* → CpH*", "times": "3/2", "rev-vdW-DF2": [-0.48, 0.59, 6.4, 7.4, 8.1], "r²SCAN+rVV10": [-0.51, 0.64, 6.0, 7.0, 7.8], "optB88-vdW": [-0.42, 0.74, 4.9, 6.1, 7.0], "RPBE": [-0.36, 0.81, 4.1, 5.5, 6.4], "bonds_at_the_saddle": "C–H 1.64 Å", "log10_prefactor": 12.6}, {"step": "CpH* → CpH(g)", "times": "3/2", "rev-vdW-DF2": [1.77, 1.77, 0.4, 3.5, 5.7], "r²SCAN+rVV10": [2.01, 2.01, -2.1, 1.4, 3.9], "optB88-vdW": [1.75, 1.75, 0.6, 3.7, 5.8], "RPBE": [0.64, 0.64, 12.4, 13.1, 13.1], "log10_prefactor": 19.1}, {"step": "C2H4* → C2H4(g)", "times": "6", "rev-vdW-DF2": [1.03, 1.03, 6.6, 8.4, 9.7], "r²SCAN+rVV10": [1.18, 1.18, 5.0, 7.1, 8.5], "optB88-vdW": [1.08, 1.08, 6.2, 8.1, 9.3], "RPBE": [0.53, 0.53, 12.0, 12.9, 13.1], "log10_prefactor": 17.5}, {"step": "Rh* → Rh(s)", "times": "3", "reaction_energy_eV": {"rev-vdW-DF2": -0.7, "r²SCAN+rVV10": -0.77, "optB88-vdW": -0.65, "RPBE": -0.54}}, {"step": "3/4 Rh(s) + Si* → 1/4 Rh3Si4(s)", "times": "4", "reaction_energy_eV": {"rev-vdW-DF2": -0.84, "r²SCAN+rVV10": -1.01, "optB88-vdW": -0.78, "RPBE": -0.84}}, {"step": "Rh3Si4(s) → 3 RhSi(s) + Si*", "reaction_energy_eV": {"rev-vdW-DF2": -0.31, "r²SCAN+rVV10": -0.2, "optB88-vdW": -0.33, "RPBE": -0.3}}]}, {"dose": "SiH4", "sum": "3 RhSi(s) + 3/2 cyclo[CCHCHCHCH]* + 4 SiH4(g) → Rh3Si4(s) + 3/2 CpH(g) + 13/2 H2(g) + 3 Si*", "steps": [{"step": "SiH4(g) → SiH4*", "times": "4", "rev-vdW-DF2": [-0.42, 0.0, 5.2, 5.1, 5.1], "r²SCAN+rVV10": [-0.51, 0.0, 5.2, 5.1, 5.1], "optB88-vdW": [-0.37, 0.0, 5.2, 5.1, 5.1], "RPBE": [0.14, 0.14, 1.1, 1.6, 1.9]}, {"step": "SiH4* → SiH3* + H*", "times": "4", "rev-vdW-DF2": [-1.01, 0.09, 12.1, 12.3, 12.4], "r²SCAN+rVV10": [-1.13, 0.12, 11.8, 12.0, 12.2], "optB88-vdW": [-0.97, 0.05, 12.5, 12.6, 12.7], "RPBE": [-0.95, 0.05, 12.5, 12.6, 12.7], "bonds_at_the_saddle": "Si–H 1.60 Å", "log10_prefactor": 13.1}, {"step": "SiH3* → SiH2* + H*", "times": "4", "rev-vdW-DF2": [-0.09, 0.2, 11.1, 11.4, 11.6], "r²SCAN+rVV10": [-0.11, 0.19, 11.1, 11.4, 11.7], "optB88-vdW": [-0.14, 0.19, 11.1, 11.4, 11.7], "RPBE": [-0.1, 0.2, 11.0, 11.4, 11.6], "bonds_at_the_saddle": "Si–H 1.99 Å", "log10_prefactor": 13.1}, {"step": "SiH2* → SiH* + H*", "times": "4", "rev-vdW-DF2": [0.03, 0.46, 8.1, 8.9, 9.5], "r²SCAN+rVV10": [0.0, 0.49, 7.8, 8.7, 9.3], "optB88-vdW": [0.04, 0.52, 7.4, 8.3, 9.0], "RPBE": [-0.13, 0.36, 9.2, 9.8, 10.2], "bonds_at_the_saddle": "Si–H 1.71 Å", "log10_prefactor": 12.9}, {"step": "SiH* → Si* + H*", "times": "4", "rev-vdW-DF2": [-0.23, 0.35, 9.7, 10.3, 10.7], "r²SCAN+rVV10": [-0.21, 0.38, 9.4, 10.1, 10.5], "optB88-vdW": [-0.28, 0.38, 9.4, 10.1, 10.5], "RPBE": [-0.21, 0.4, 9.1, 9.8, 10.3], "bonds_at_the_saddle": "Si–H 1.58 Å", "log10_prefactor": 13.4}, {"step": "cyclo[CCHCHCHCH]* + H* → (Cp)*", "times": "3/2", "values": "as above"}, {"step": "(Cp)* + H* → CpH*", "times": "3/2", "values": "as above"}, {"step": "CpH* → CpH(g)", "times": "3/2", "values": "as above"}, {"step": "3 RhSi(s) + Si* → Rh3Si4(s)", "reaction_energy_eV": {"rev-vdW-DF2": 0.31, "r²SCAN+rVV10": 0.2, "optB88-vdW": 0.33, "RPBE": 0.3}}, {"step": "2 H* → H2*", "times": "13/2", "note": "Its top is the highest of several saddles.", "rev-vdW-DF2": [0.52, 0.73, 6.4, 7.7, 8.5], "r²SCAN+rVV10": [0.69, 0.84, 5.3, 6.7, 7.7], "optB88-vdW": [0.55, 0.88, 4.9, 6.4, 7.5], "RPBE": [0.46, 0.84, 5.3, 6.7, 7.7], "bonds_at_the_saddle": "H–H 1.30 Å", "log10_prefactor": 14.1}, {"step": "H2* → H2(g)", "times": "13/2", "rev-vdW-DF2": [0.05, 0.05, 11.7, 11.7, 11.6], "r²SCAN+rVV10": [0.05, 0.05, 11.7, 11.7, 11.6], "optB88-vdW": [0.07, 0.07, 11.6, 11.5, 11.5], "RPBE": [-0.01, 0.0, 12.4, 12.3, 12.1], "log10_prefactor": 12.2}]}]}, "competing_reactions": {"fastest_steps_of_each_reactant_and_ligand": {"Rh(C2H4)2(Cp)*": [{"step": "Rh(C2H4)2(Cp)* → Rh(C2H4)2Cp(g)", "rev-vdW-DF2": [0.96, 0.96, 8.6, 10.2, 11.3], "r²SCAN+rVV10": [1.12, 1.12, 6.9, 8.8, 10.1], "optB88-vdW": [1.07, 1.07, 7.4, 9.2, 10.4], "RPBE": [-0.36, 0.0, 13.0, 13.1, 13.1], "log10_prefactor": 18.7}, {"step": "Rh(C2H4)2(Cp)* → Rh(C2H4)(Cp)* + C2H4*", "values": "as above"}, {"step": "Rh(C2H4)2(Cp)* → Rh(cyclo[CCHCHCHCH])(C2H4)2* + H*", "rev-vdW-DF2": [-1.05, 0.64, 7.6, 8.5, 9.1], "r²SCAN+rVV10": [-1.13, 0.63, 7.8, 8.7, 9.3], "optB88-vdW": [-0.95, 0.71, 6.9, 7.9, 8.7], "RPBE": [-0.25, 0.65, 7.5, 8.4, 9.1], "bonds_at_the_saddle": "C–H 1.51 Å", "log10_prefactor": 14.2}], "SiH4*": [{"step": "SiH4* → SiH3* + H*", "values": "as above"}, {"step": "SiH4* → SiH4(g)", "rev-vdW-DF2": [0.42, 0.42, 11.1, 11.7, 12.1], "r²SCAN+rVV10": [0.51, 0.51, 10.1, 10.9, 11.5], "optB88-vdW": [0.37, 0.37, 11.6, 12.2, 12.5], "RPBE": [-0.14, 0.0, 13.0, 13.1, 13.1], "log10_prefactor": 15.4}], "C2H4*": [{"step": "C2H4* → C2H4(g)", "values": "as above"}, {"step": "C2H4* → CH2CH* + H*", "rev-vdW-DF2": [0.37, 0.89, 4.9, 6.3, 7.3], "r²SCAN+rVV10": [0.35, 0.9, 4.8, 6.2, 7.2], "optB88-vdW": [0.33, 1.02, 3.5, 5.1, 6.3], "RPBE": [0.31, 1.12, 2.4, 4.2, 5.5], "bonds_at_the_saddle": "C–H 1.69 Å", "log10_prefactor": 14.1}, {"step": "C2H4* → 2 CH2*", "rev-vdW-DF2": [0.51, 1.67, -4.1, -1.1, 1.1], "r²SCAN+rVV10": [0.45, 1.79, -5.4, -2.1, 0.2], "optB88-vdW": [0.58, 1.76, -5.1, -1.9, 0.4], "RPBE": [0.75, 1.93, -6.9, -3.4, -0.9], "bonds_at_the_saddle": "C–C 2.08 Å", "log10_prefactor": 13.6}], "(Cp)*": [{"step": "(Cp)* → cyclo[CCHCHCHCH]* + H*", "rev-vdW-DF2": [0.29, 1.19, 1.5, 3.4, 4.8], "r²SCAN+rVV10": [0.2, 1.31, 0.2, 2.4, 3.9], "optB88-vdW": [0.28, 1.27, 0.6, 2.8, 4.3], "RPBE": [0.39, 1.39, -0.6, 1.7, 3.4], "bonds_at_the_saddle": "C–H 1.78 Å", "log10_prefactor": 13.9}, {"step": "(Cp)* → CHCHCHCHCH*", "rev-vdW-DF2": [0.46, 1.84, -6.0, -2.7, -0.4], "r²SCAN+rVV10": [0.33, 1.9, -6.7, -3.3, -0.9], "optB88-vdW": [0.52, 1.81, -5.7, -2.5, -0.2], "RPBE": [0.79, 1.83, -5.9, -2.6, -0.4], "bonds_at_the_saddle": "C–C 2.73 Å", "log10_prefactor": 13.4}]}, "the_precursor_alone": {"about": "One dose and purge of the precursor on the clean face at 400 °C, in rev-vdW-DF2's simulation.", "gases_given_off_less_taken_up_per_nm2": {"C2H4(g)": 7.7, "Rh(C2H4)2Cp(g)": -3.9, "CpH(g)": 1.1, "H2(g)": 0.84, "C2H2(g)": 0.12}, "left_on_each_nm2": {"cyclo[CCHCHCHCH]*": 2.1, "Rh(cyclo[CCHCHCHCH])*": 0.58, "CHCHCH*": 0.11}, "one_of_its_routes": "Rh(C2H4)2Cp(g) → Rh(cyclo[CCHCHCHCH])* + 2 C2H4(g) + 1/2 H2(g)", "steps": [{"step": "Rh(C2H4)2Cp(g) → Rh(C2H4)2(Cp)*", "values": "as above"}, {"step": "Rh(C2H4)2(Cp)* → Rh(C2H4)(Cp)* + C2H4*", "values": "as above"}, {"step": "Rh(C2H4)(Cp)* → Rh(Cp)* + C2H4*", "values": "as above"}, {"step": "Rh(Cp)* → Rh(cyclo[CCHCHCHCH])* + H*", "values": "as above"}, {"step": "C2H4* → C2H4(g)", "times": "2", "values": "as above"}, {"step": "2 H* → H2*", "times": "1/2", "values": "as above"}, {"step": "H2* → H2(g)", "times": "1/2", "values": "as above"}]}, "by_thermodynamics": {"about": "Each reactant's most favourable overall reaction by itself or with the film, whatever its rate, among the calculated solids and this network's gases, by rev-vdW-DF2's free energy at 300 °C.", "Rh(C2H4)2Cp": {"reaction": "3/2 RhSi(s) + Rh(C2H4)2Cp(g) → 1/2 Rh5Si3(s) + 23/4 C(s) + 13/4 CH4(g)", "electronic energy, and free energy at 200, 300 and 400 °C with each gas at 1 bar, in eV": {"rev-vdW-DF2": [-5.26, -6.59, -6.85, -7.08], "r²SCAN+rVV10": [-5.41, -6.74, -7.0, -7.24], "optB88-vdW": [-5.3, -6.63, -6.89, -7.13], "RPBE": [-4.54, -5.87, -6.13, -6.37]}, "agreement": "The functionals agree on the sign at 300 °C, where they differ by up to 0.87 eV, or 13% of its mean size."}, "SiH4": {"reaction": "3 RhSi(s) + SiH4(g) → Rh3Si4(s) + 2 H2(g)", "electronic energy, and free energy at 200, 300 and 400 °C with each gas at 1 bar, in eV": {"rev-vdW-DF2": [-0.26, -0.77, -0.87, -0.97], "r²SCAN+rVV10": [-0.26, -0.77, -0.87, -0.97], "optB88-vdW": [-0.15, -0.66, -0.75, -0.85], "RPBE": [-0.06, -0.58, -0.67, -0.77]}, "agreement": "The functionals agree on the sign at 300 °C, where they differ by up to 0.20 eV, or 25% of its mean size."}}, "decomposition_in_the_gas": {"method": "Single points in Gaussian bases in our DFT code, on PBE0-D3(BJ) structures, for the single steps that a search with the learned potential OrbMol-v2 found likeliest. Saddles have transition-state theory's rates, and bonds that break without one a ceiling, from rejoining at every collision. The rates are for 10 Pa of the vapour in 100 Pa of N2, and are forward ones alone, so less is lost where the products rejoin. Surfaces, chains and routes of several steps aren't counted, and can be far faster. Against 5 measured rates of silanes' and aluminium alkyls' eliminations at high pressure, the rates were off by a mean factor of 18.1 in ωB97M-V, 19.8 in PBE0-D3(BJ) and 86.0 in r²SCAN-D4. As free-energy barriers, in ωB97M-V, 8 differences between them of over 0.2 eV (0.68 on average) were 29% off, and 100% had the right sign. So ωB97M-V missed our pass mark (tenfold, with differences under 50% off and 85% right in sign). No transition metal's rate was checked, nor the slowing at low pressure. These rates aren't in the simulation.", "Rh(C2H4)2Cp": {"fastest_at_400_°C": "Rh(C2H4)2Cp → Rh(C2H4)Cp + C2H4", "log10 of a ceiling on the calculated channels' forward rate per second at 200, 300 and 400 °C": {"ωB97M-V": [0.8, 3.8, 5.6], "PBE0-D3(BJ)": [-0.7, 2.6, 4.8], "r²SCAN-D4": [-1.7, 1.7, 4.1], "ωB97M(2)": [-1.8, 1.7, 4.1], "CCSD(T)": [-0.9, 2.4, 4.7]}}, "SiH4": {"fastest_at_400_°C": "SiH4 → SiH2 + H2", "doubts": ["This molecule is one of the check's. At 837 °C and high pressure, ωB97M-V's rate for single molecules is 7.4 times too slow."], "log10 of the calculated channels' forward rate per second at 200, 300 and 400 °C": {"ωB97M-V": [-13.9, -9.4, -6.3], "PBE0-D3(BJ)": [-14.8, -10.2, -6.9], "r²SCAN-D4": [-15.2, -10.5, -7.2], "ωB97M(2)": [-14.9, -10.2, -7.0], "CCSD(T)": [-14.4, -9.8, -6.7]}}}}, "simulated_growth": {"about": "Simulated every 25 °C. Growth is the metal's atoms a nm² in the last cycle, and counts from 0.15. It's unlimited, as in chemical vapour deposition, if it's over 30 or if a dose of the precursor by itself still deposits over a quarter as much after 200 to 1,900 s of it, on the shared steps, which lack any traps or routes that this cycle's add. That deposit may then still be changing, by tenfold or more. What one reactant deposits otherwise is named at about that share, and etching is a net loss of the metal. Such rates assume an endless supply of gas. Self-limited growth needn't be saturated, since the cycle may clear the residues that stop a reactant by itself. A window is where growth is self-limited, the metal's share of the deposit is within 9 at.% of the film's, the precursor doesn't go on depositing with its residues, and no foreign solid is named. One is named only if it's favoured at the end of every dose (in unlimited growth, of the precursor's), among the elements and the incomplete set of compounds, nearly all binary, that were calculated. The face also has to hold over one atom a nm² of each of its foreign elements, even if only in whole ligands, so a solid may be favoured within a window too. Of several, the one that gains most for each of its atoms is named, though another may be more stable. All four functionals put every checked deposition from a halide, a carbonyl or RuO4 too far uphill, by about half of its enthalpy's mean size, so a lack of growth, or etching, may be false even where they agree.", "doubt": "At 500 to 650 °C in rev-vdW-DF2; 600 to 650 °C in r²SCAN+rVV10; 400 to 650 °C in optB88-vdW the deposit's ratio of Si to Rh is over an eighth off 1, so some or all of it is another silicide or the metal, though it counts as RhSi. The precursor's carbon has no sink in the model's main runs, so any that stays shuts the face, and limits the growth by assumption. A lack of deposition by the precursor alone, or a window's upper end, is therefore no sign that it's stable. In the other limit, if its carbon can also become graphite with no barrier, which may be too easy, the precursor alone first goes on depositing at 600 °C in rev-vdW-DF2. Only bare C atoms and chains become graphite, so any other fragments can jam the face, and delay that by over 100 K.", "rev-vdW-DF2": {"°C": [100, 150, 200, 250, 300, 350, 400], "Rh in a cycle": [0, 0, 0, 0.13, 1.5, 2.9, 3.6], "Si in a cycle": [0, 0, 0, 0.17, 2.0, 3.9, 4.9], "Rh from the precursor alone, with no sink for its carbon": [0, 0, 0, 0.027, 0.0061, 0, 0], "Rh from the precursor alone, if its residues can form solids, and its carbon graphite, with no barrier": [0, 0, 0, 0.027, 0.0061, 0, 0], "C left in broken ligands by its first dose": [1.3, 1.0, 0.86, 0.94, 4.7, 12, 14], "at_250_°C_where_the_cycles_give_no_growth": {"left_on_each_nm2": {"Si*": 15, "Rh(Cp)*": 1.5, "Rh(cyclo[CCHCHCHCH])*": 0.74, "cyclo[CCHCHCHCH]*": 0.2}, "most_limiting_step": "Rh(Cp)* → Rh(cyclo[CCHCHCHCH])* + H*, in the dose and purge of SiH4. Its barrier on the bare face is 1.66 eV. Made ten times faster both ways, it raises the growth a few cycles later from 0.13 to 0.31, the most of 20 tried that pile up no residue. Over the last 20 of 200 more cycles the mean growth is 0.3 with that haste, and 0.13 without."}}, "r²SCAN+rVV10": {"°C": [100, 150, 200, 250, 300, 350, 400], "Rh in a cycle": [0, 0, 0, 0, 0.14, 0.7, 1.4], "Si in a cycle": [0, 0, 0, 0.0053, 0.18, 0.94, 1.9], "Rh from the precursor alone, with no sink for its carbon": [0, 0, 0, 0, 0.025, 0.0088, 0], "Rh from the precursor alone, if its residues can form solids, and its carbon graphite, with no barrier": [0, 0, 0, 0, 0.025, 0.0088, 0], "C left in broken ligands by its first dose": [4.0, 3.1, 2.4, 2.1, 2.0, 4.5, 12], "at_300_°C_where_the_cycles_give_no_growth": {"left_on_each_nm2": {"Si*": 15, "Rh(Cp)*": 1.7, "cyclo[CCHCHCHCH]*": 0.43, "Rh(cyclo[CCHCHCHCH])*": 0.42}, "most_limiting_step": "Rh(Cp)* → Rh(cyclo[CCHCHCHCH])* + H*, in the dose and purge of SiH4. Its barrier on the bare face is 1.82 eV. Made ten times faster both ways, it raises the growth a few cycles later from 0.14 to 0.33, the most of 20 tried that pile up no residue. Over the last 20 of 200 more cycles the mean growth is 0.32 with that haste, and 0.14 without."}}, "optB88-vdW": {"°C": [100, 150, 200, 250, 300, 350, 400], "Rh in a cycle": [0, 0, 0, 0.087, 1.2, 2.9, 5.0], "Si in a cycle": [0, 0, 0, 0.12, 1.6, 3.9, 6.6], "Rh from the precursor alone, with no sink for its carbon": [0, 0, 0, 0.027, 0.022, 0.008, 0], "Rh from the precursor alone, if its residues can form solids, and its carbon graphite, with no barrier": [0, 0, 0, 0.027, 0.022, 0.008, 0], "C left in broken ligands by its first dose": [0, 0.0075, 0.014, 0.16, 2.4, 11, 17], "at_250_°C_where_the_cycles_give_no_growth": {"left_on_each_nm2": {"Si*": 15, "Rh(Cp)*": 2.3, "cyclo[CCHCHCHCH]*": 0.11, "Rh(cyclo[CCHCHCHCH])*": 0.11}, "most_limiting_step": "Rh(Cp)* → Rh(cyclo[CCHCHCHCH])* + H*, in the dose and purge of SiH4. Its barrier on the bare face is 1.70 eV. Made ten times faster both ways, it raises the growth a few cycles later from 0.087 to 0.49, the most of 16 tried that pile up no residue. Over the last 20 of 200 more cycles the mean growth is 0.49 with that haste, and 0.087 without."}}, "RPBE": {"°C": [100, 150, 200, 250, 300, 350, 400], "Rh in a cycle": [0, 0, 0, 0, 0, 0, 0], "Si in a cycle": [0, 0, 0, 0, 0, 0, 0], "Rh from the precursor alone, with no sink for its carbon": [0, 0, 0, 0, 0, 0, 0], "Rh from the precursor alone, if its residues can form solids, and its carbon graphite, with no barrier": [0, 0, 0, 0, 0, 0, 0], "still_changing_in_the_last_cycle": "50 °C", "C left in broken ligands by its first dose": [0, 0, 0, 0, 0, 0, 0], "at_400_°C_where_the_cycles_give_no_growth": {"left_on_each_nm2": {"Si*": 15}, "most_limiting_step": "Rh(C2H4)2(Cp)* → Rh(C2H4)(Cp)* + C2H4*, in the dose and purge of Rh(C2H4)2Cp. Its barrier on the bare face is 0.55 eV. Made ten times faster both ways, it raises the growth a few cycles later from 3.4e-06 to 1.8e-05, the most of 19 tried that pile up no residue. Over the last 20 of 200 more cycles the mean growth is 3.2e-05 with that haste, and 3.4e-06 without."}}, "rev-vdW-DF2, if every adsorbate crowds every other": {"50 to 650 °C": "no growth of RhSi"}}, "one_simulated_cycle": {"about": "Cycle 100 of rev-vdW-DF2's simulation at 350 °C, on each nm². Only the largest amounts are given.", "doses": [{"dose": "Rh(C2H4)2Cp", "gases_given_off_less_taken_up": {"C2H4(g)": 5.8, "Rh(C2H4)2Cp(g)": -2.9, "CpH(g)": 1.0, "H2(g)": 0.45, "C2H2(g)": 0.01}, "left_after_its_purge": {"Si*": 13, "cyclo[CCHCHCHCH]*": 2.3, "CHCHCH*": 0.13}, "change_in_solids": {"RhSi(s)": 3.8, "Rh3Si4(s)": -0.3}}, {"dose": "SiH4", "gases_given_off_less_taken_up": {"H2(g)": 5.9, "SiH4(g)": -3.9, "CpH(g)": 1.9}, "left_after_its_purge": {"Si*": 15, "cyclo[CCHCHCHCH]*": 0.38, "CHCHCH*": 0.13}, "change_in_solids": {"RhSi(s)": -3.8, "Rh3Si4(s)": 1.3}}]}, "simulated_window_up_to_400_°C": {"rev-vdW-DF2": "none", "r²SCAN+rVV10": "none", "optB88-vdW": "400 °C", "RPBE": "none", "agreement": "The functionals disagree on whether there is one.", "rev-vdW-DF2, if every adsorbate crowds every other": "none", "what the precursor's own deposition leaves of each window if its carbon can also become graphite with no barrier": {"optB88-vdW": "400 °C"}, "self-limited growth, without the window's other conditions": {"rev-vdW-DF2": "275 to 400 °C", "r²SCAN+rVV10": "325 to 400 °C", "optB88-vdW": "275 to 400 °C", "RPBE": "none"}}}